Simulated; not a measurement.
{"property": "core-level binding energies and their shifts (XPS)", "surface": "bare α-Al₂O₃(0001)", "species": "Ru(EtCp)2 (bis(ethylcyclopentadienyl)ruthenium), adsorbed whole. Its Ru is bonded to 1 Al of the surface.", "structure_from": "r²SCAN+rVV10 in our DFT code relaxed it, after a search with a learned potential. It's the lowest structure found in which the adsorbate stays whole, and its reactions, which may lead lower, weren't searched for. In that functional it lies at -1.76 eV from the clean slab and the free adsorbate.", "series": ["Core levels after adsorption of compounds of Ru on bare α-Al₂O₃(0001), changing the ligands", "Core levels after adsorption of Ru(EtCp)2 on bare oxides, changing the oxide", "Core levels after adsorption of Ru(EtCp)2 on α-Al₂O₃(0001), changing how the surface is ended"], "slab": "The slab was cut from the bulk crystal, with 4 Al–O₃–Al layers, of which the lowest is held. Its back is bare and relaxed. Here its cell has 56 Al, 84 O, Ru, 14 C and 18 H in all, on 1.37 nm², which makes 0.73 of the added species per nm².", "definition": "A binding energy is the energy that takes one electron out of that atom's core shell, with the other electrons relaxed and the nuclei held, as in the main line of an X-ray photoelectron spectrum (XPS). It counts from the clean face's vacuum level, with the substrate's own lines held where they are on the clean face, as spectra are aligned in practice. A measured spectrum counts from the sample's Fermi level, and so lies several eV lower, so it's the distances between the lines here, the substrate's included, that compare with one. A shift is this line less the other, so that a positive one is a higher binding energy. Its initial-state part is the change in the depth of the shell's Kohn–Sham level without a hole, and its final-state part is the rest, which is negative where the hole is better screened. Satellites, multiplets and vibrations are left out.", "method": "Plane-wave PAW DFT in VASP 6.6.1, in r²SCAN, HSE06 and PBEsol, all on that one structure, with a cutoff of 450 eV, real-space projectors, Gaussian smearing of 0.05 eV, the Γ point, and the Coulomb kernel cut off across the vacuum. The PAW files are Al_GW, O, Ru, C and H. Each energy is the difference of two self-consistent total energies, with and without the hole (ΔSCF). The hole is spherical and has no spin, and the rest of the core is frozen. The runs have no spin. The electron leaves the slab. Our own classical correction turns the thin slab, with a hole in every cell, into a thick solid with one hole. It treats the hole as a charge in a layered dielectric (after Komsa and Pasquarello, Phys. Rev. Lett. 110, 095505, 2013), whose permittivity is the slab's own answer to a field in r²SCAN. With a hole the bands' fillings are held, with few or no empty bands, so VASP's warnings of too few bands and of their order are expected. The energy is minimised until a step gains under 3 meV, or for at most 16 steps (twice, if those still gain over 30), in PBEsol from the ground state's orbitals, and then in each other functional from the last one's. That aims at the state which grows out of the ground state, though where the hole pulls an empty level down, electrons can drift into it. Charges are Bader's, from critic2, and count the hole's own. They're only a rough guide to a shift, since a hole makes its atom's basin swell, and the border between two atoms of one element moves easily. So a species' gain of Bader electrons overstates what the hole draws from the slab, most of all where its atom is bonded to the surface. A bond here is a distance within about 0.4 Å of the sum of two covalent radii.", "scale": "The calculation gives only differences, so each functional is made to match one measured line of each element, which no shift depends on: Ru 3d5/2 at 280 eV from the Fermi level in ruthenium (as given by the X-Ray Data Booklet), with HSE06 made to match r²SCAN on RuCp2 gas instead; C 1s at 290.84 eV in CH4 gas (as given by Wang and Chong, 2025); Al 2p3/2 at 72.7 eV from the Fermi level in aluminium (as given by Preobrajenski et al., 2021), with HSE06 made to match r²SCAN on AlCl3 gas instead; O 1s at 539.9 eV in H2O gas (as given by Ozaki et al., 2016). ", "known_errors": "Our lab check was on OH, water and small molecules on oxides, half of them on TiO₂. r²SCAN missed 14 measured shifts between two lines of one element in one sample by 0.30 eV on average, or 11% of their mean size (HSE06 by 0.31 eV and PBEsol by 0.29 eV), and by 1.1 at most, and had the right sign in 14 of the 14 of 0.2 eV or more. It missed 4 distances between lines of unlike elements by 0.34 eV on average, or 0.16% (HSE06 by 0.26 eV and PBEsol by 0.53 eV), and by 0.5 at most. That met our own marks. It had no case like this one, with such a species on this sort of substrate, so these values' errors may be larger. A transition metal's own line in a compound is less sure: r²SCAN missed 6 measured shifts of Ti, Cr, Fe and Co between gases by 0.45 eV on average, or 18% (HSE06 by 0.30 eV). The scale of Ru and Al is set in a metallic crystal, and carries over to other materials less well. On such scales r²SCAN's binding energies of gases were off from measurements by -0.1 to +0.1 eV for Sn, -1.2 to -0.3 eV for Ti, -1.1 to -0.3 eV for Cr, +0.3 to +0.4 eV for Fe and +0.2 to +0.9 eV for Co (at most 0.3%), and no other element was tested. A distance between such a line and another element's has that error too, and shifts between like compounds should be surer. On the molecules by which we chose the PAW files, r²SCAN's shifts differed on average from those of all-electron PySCF, whose whole core relaxes, by 0.34 eV for Ru (5%; 3 molecules; 0.07 eV in the final-state part alone), 0.05 eV for C (1%; 10 molecules; 0.03 eV in the final-state part alone), 0.15 eV for Al (6%; 6 molecules; 0.09 eV in the final-state part alone) and 0.03 eV for O (2%; 8 molecules; 0.05 eV in the final-state part alone). In tests on a few insulators and semiconductors, a line moved by 0.03 eV on average and 0.16 at most with the holes twice as far apart, at the same coverage (21 holes, in PBEsol); by 0.03 eV on average and 0.10 at most with a thicker slab (9 holes, in PBEsol); by 0.01 eV on average and 0.08 at most with a finer k-mesh (15 holes, in PBEsol); by 0.03 eV on average and 0.13 at most with a cutoff of 600 eV and exact projectors (9 holes, in r²SCAN). Between our thin slabs of one compound, the distance of the substrate's own lines from each other varies by up to about 0.4 eV (0.7 in SrTiO₃). No shift of a surface species from a free molecule was checked against measurements, and such a one also has the error of the face's vacuum level. The lines are for this coverage, and include the field of the species in the other cells. In three PBEsol tests outside metals, a quarter of the coverage moved a line by 0.14 to 0.37 eV, or 14 to 27% of the species' change to the vacuum level. A line also depends on its structure: bonds 0.02 Å shorter moved one molecule's Hf 4f by 0.22 eV.", "substrate": {"about": "Its own lines are of a hole on one atom near the clean slab's middle, which is only 3 Å under its outermost atoms, moved by their initial-state shifts to the mean of that element's atoms there.", "binding_energy_eV": {"Al 2p3/2": {"r²SCAN": 78.69, "HSE06": 78.57, "PBEsol": 78.47}, "O 1s": {"r²SCAN": 535.34, "HSE06": 535.24, "PBEsol": 535.46}}, "electronic_permittivity_in_the_slab's_middle_in_r²SCAN": 3.2, "change_of_the_vacuum_level_from_the_clean_face's_in_r²SCAN_eV": -1.1}, "lines": [{"line": "Ru 3d5/2", "atom": "Ru1", "which_is": "Ru in Ru(EtCp)2, bonded to 10 C, and to Al of the surface", "atoms_like_it_with_itself": 1, "bond_lengths_ang": {"C": "2.17 to 2.21", "surface Al": [2.96]}, "height_over_the_clean_face's_outermost_heavy_atom_ang": 3.4, "binding_energy_eV": {"r²SCAN": 286.17, "HSE06": 286.15, "PBEsol": 286.06}, "shifts": [{"from": "free Ru(EtCp)2's Ru bonded to 10 C", "eV": {"r²SCAN": 0.69, "HSE06": 0.66, "PBEsol": 0.63}, "initial-state_part_in_r²SCAN_eV": 1.57, "final-state_part_in_r²SCAN_eV": -0.88}], "in_r²SCAN": {"bader_charge_without_and_with_the_hole_e": [0.38, 0.2], "species'_gain_of_bader_electrons_with_the_hole": 0.12, "correction_for_the_hole's_images_already_included_eV": 2.65}}, {"line": "C 1s", "atom": "C2", "which_is": "C in Ru(EtCp)2, bonded to H, 2 C and Ru", "atoms_like_it_with_itself": 8, "bond_lengths_ang": {"H": [1.08], "C": [1.42, 1.43], "Ru": [2.2]}, "height_over_the_clean_face's_outermost_heavy_atom_ang": 3.3, "binding_energy_eV": {"r²SCAN": 290.15, "HSE06": 290.23, "PBEsol": 290.24}, "shifts": [{"from": "free Ru(EtCp)2's C bonded to H, 2 C and Ru (the one at 289.88 eV in r²SCAN, 1.43, 1.43 and 2.18 Å from its heavy neighbours)", "eV": {"r²SCAN": 0.28, "HSE06": 0.27, "PBEsol": 0.23}, "initial-state_part_in_r²SCAN_eV": 1.08, "final-state_part_in_r²SCAN_eV": -0.8}], "in_r²SCAN": {"bader_charge_without_and_with_the_hole_e": [-0.13, -1.22], "species'_gain_of_bader_electrons_with_the_hole": 0.1, "range_of_the_like_atoms'_initial-state_shifts_from_this_one_eV": [-0.35, 0.23], "correction_for_the_hole's_images_already_included_eV": 2.66}}, {"line": "C 1s", "atom": "C3", "which_is": "C in Ru(EtCp)2, bonded to 3 C and Ru", "atoms_like_it_with_itself": 2, "bond_lengths_ang": {"C": [1.42, 1.43, 1.5], "Ru": [2.21]}, "height_over_the_clean_face's_outermost_heavy_atom_ang": 3.9, "binding_energy_eV": {"r²SCAN": 290.36, "HSE06": 290.43, "PBEsol": 290.49}, "shifts": [{"from": "free Ru(EtCp)2's C bonded to 3 C and Ru", "eV": {"r²SCAN": 0.4, "HSE06": 0.37, "PBEsol": 0.36}, "initial-state_part_in_r²SCAN_eV": 1.13, "final-state_part_in_r²SCAN_eV": -0.73}], "in_r²SCAN": {"bader_charge_without_and_with_the_hole_e": [-0.07, -1.22], "species'_gain_of_bader_electrons_with_the_hole": 0.1, "correction_for_the_hole's_images_already_included_eV": 2.68}}, {"line": "C 1s", "atom": "C4", "which_is": "C in Ru(EtCp)2, bonded to 3 H and C", "atoms_like_it_with_itself": 1, "bond_lengths_ang": {"H": [1.09, 1.09, 1.09], "C": [1.53]}, "height_over_the_clean_face's_outermost_heavy_atom_ang": 3.1, "binding_energy_eV": {"r²SCAN": 290.26, "HSE06": 290.27, "PBEsol": 290.23}, "shifts": [{"from": "free Ru(EtCp)2's C bonded to 3 H and C", "eV": {"r²SCAN": 0.0, "HSE06": -0.01, "PBEsol": -0.04}, "initial-state_part_in_r²SCAN_eV": 0.84, "final-state_part_in_r²SCAN_eV": -0.84}], "in_r²SCAN": {"bader_charge_without_and_with_the_hole_e": [0.02, -1.09], "species'_gain_of_bader_electrons_with_the_hole": 0.08, "correction_for_the_hole's_images_already_included_eV": 2.64}}, {"line": "C 1s", "atom": "C5", "which_is": "C in Ru(EtCp)2, bonded to 3 H and C", "atoms_like_it_with_itself": 1, "bond_lengths_ang": {"H": [1.09, 1.1, 1.1], "C": [1.53]}, "height_over_the_clean_face's_outermost_heavy_atom_ang": 2.7, "binding_energy_eV": {"r²SCAN": 290.68, "HSE06": 290.7, "PBEsol": 290.65}, "shifts": [{"from": "free Ru(EtCp)2's C bonded to 3 H and C", "eV": {"r²SCAN": 0.39, "HSE06": 0.39, "PBEsol": 0.35}, "initial-state_part_in_r²SCAN_eV": 1.46, "final-state_part_in_r²SCAN_eV": -1.07}], "in_r²SCAN": {"bader_charge_without_and_with_the_hole_e": [-0.05, -1.16], "species'_gain_of_bader_electrons_with_the_hole": 0.11, "correction_for_the_hole's_images_already_included_eV": 2.57}}, {"line": "C 1s", "atom": "C6", "which_is": "C in Ru(EtCp)2, bonded to 2 H and 2 C", "atoms_like_it_with_itself": 2, "bond_lengths_ang": {"H": [1.09, 1.09], "C": [1.49, 1.53]}, "height_over_the_clean_face's_outermost_heavy_atom_ang": 2.8, "binding_energy_eV": {"r²SCAN": 290.42, "HSE06": 290.44, "PBEsol": 290.41}, "shifts": [{"from": "free Ru(EtCp)2's C bonded to 2 H and 2 C", "eV": {"r²SCAN": -0.02, "HSE06": -0.03, "PBEsol": -0.07}, "initial-state_part_in_r²SCAN_eV": 0.84, "final-state_part_in_r²SCAN_eV": -0.86}], "in_r²SCAN": {"bader_charge_without_and_with_the_hole_e": [0.05, -1.09], "species'_gain_of_bader_electrons_with_the_hole": 0.1, "range_of_the_like_atoms'_initial-state_shifts_from_this_one_eV": [0.0, 0.21], "correction_for_the_hole's_images_already_included_eV": 2.6}}, {"line": "Al 2p3/2", "atom": "Al7", "which_is": "surface Al bonded to 3 O, and to Ru of the species", "atoms_like_it_with_itself": 1, "bond_lengths_ang": {"O": [1.73, 1.74, 1.74], "species Ru": [2.96]}, "height_over_the_clean_face's_outermost_heavy_atom_ang": 0.5, "binding_energy_eV": {"r²SCAN": 78.28, "HSE06": 78.3, "PBEsol": 78.19}, "shifts": [{"from": "the substrate's own line", "eV": {"r²SCAN": -0.41, "HSE06": -0.27, "PBEsol": -0.28}, "initial-state_part_in_r²SCAN_eV": -0.21, "final-state_part_in_r²SCAN_eV": -0.2}], "in_r²SCAN": {"bader_charge_without_and_with_the_hole_e": [2.42, 2.47], "correction_for_the_hole's_images_already_included_eV": 2.45}}], "agreement_of_the_functionals": {"shifts_whose_sign_they_agree_on": 5, "shifts_whose_sign_they_disagree_on": 0, "other_shifts_within_0.1_eV_of_zero_in_one_or_more": 2, "their_mean_span": "0.06 eV, or 20% of the shifts' mean size"}, "clean_face's_top_atoms'_binding_energies_in_r²SCAN_eV": ["Al bonded to 3 O, 0.0 Å deep: 79.04", "Al bonded to 6 O, 1.0 Å deep: 78.19", "Al bonded to 6 O, 1.3 Å deep: 78.65"], "structure": {"about": "In Å, with z along the outward normal. The atoms with lines are numbered, and the rest of the species and the slab's nearest atoms follow.", "cell_ang": [[12.576, 0.0, 0.0], [-6.288, 10.891, 0.0], [0.0, 0.0, 23.0]], "atoms": ["Ru1 0.00 0.00 0.00", "C2 1.07 1.92 -0.04", "C3 -0.97 -1.93 0.49", "C4 0.27 -4.00 -0.25", "C5 4.43 -1.12 -0.72", "C6 2.93 -1.34 -0.54", "Al7 0.22 0.26 -2.94", "C 1.76 0.14 1.25", "C 2.19 -0.12 -0.08", "C 1.77 1.00 -0.88", "C 1.07 1.40 1.28", "H 1.91 -0.52 2.10", "H 2.77 -2.15 0.17", "H 2.51 -1.66 -1.50", "H 4.64 -0.22 -1.32", "H 4.92 -2.02 -1.13", "H 4.95 -0.93 0.22", "H 2.10 1.23 -1.89", "H 0.64 2.85 -0.38", "H 0.61 1.85 2.14", "C -1.31 -1.57 -0.85", "C -0.29 -3.19 0.91", "C -1.47 -0.88 1.33", "C -2.12 0.10 0.52", "C -2.02 -0.32 -0.83", "H -1.09 -2.16 -1.72", "H 0.50 -2.96 1.64", "H -1.03 -3.81 1.45", "H 0.98 -3.39 -0.82", "H -0.52 -4.33 -0.93", "H 0.79 -4.89 0.11", "H -1.35 -0.83 2.41", "H -2.59 1.00 0.87", "H -2.42 0.17 -1.70", "O -1.03 -0.75 -3.58", "O 1.74 -0.30 -3.55", "O -0.04 1.88 -3.51", "O 2.52 2.31 -3.54", "O -2.70 1.24 -3.53", "Al 4.71 -1.27 -3.25", "O -1.78 -3.40 -3.54", "O 4.41 0.37 -3.56", "O 3.42 -2.32 -3.54", "O -3.64 -1.17 -3.54", "Al 2.88 0.78 -4.42", "O 0.84 -2.72 -3.52", "Al -0.66 -2.28 -4.42", "O 6.28 -1.86 -3.53", "Al 1.12 -4.38 -3.41", "O -0.18 -5.45 -3.53", "Al -3.37 -2.83 -3.48", "Al -2.44 -0.23 -4.69", "Al -1.55 2.32 -4.37", "Al -4.28 1.84 -3.56", "Al 2.00 -1.77 -4.68", "Al 1.10 2.83 -4.66", "Al 3.82 3.40 -3.53", "O -1.31 0.92 -5.70"]}, "run_times": ["the ground state of a slab in VASP, in PBEsol and then r²SCAN and then HSE06, with its answer to a field (173 atoms): 1,759 s on 16 vCPUs (AMD EPYC).", "a core hole of a slab in VASP, in PBEsol and then r²SCAN and then HSE06, 7 runs (173 atoms): 1,091 to 1,825 s each on 16 vCPUs (AMD EPYC)."]}